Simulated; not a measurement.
{"formula": "C11H12ClN3O", "space_group": "P-1", "property": "band gap", "method": {"name": "HSE06, without phonons or spin–orbit coupling, but for the values that name the coupling", "program": "dft", "known_error": ""}, "notes": ["Coordinates of k are in the reciprocal axes of the conventional cell."], "structure": {"cell": {"a": 7.353, "b": 9.016, "c": 8.856, "alpha": 72.01, "beta": 68.93, "gamma": 77.25}, "sites": [["C", "2i", 0.0029, 0.0602, 0.2821], ["C", "2i", 0.0275, 0.0967, 0.6855], ["C", "2i", 0.0705, 0.5309, 0.2028], ["C", "2i", 0.0784, 0.8128, 0.1993], ["C", "2i", 0.1297, 0.3209, 0.5819], ["C", "2i", 0.1348, 0.1254, 0.1324], ["C", "2i", 0.216, 0.8749, 0.0447], ["C", "2i", 0.2377, 0.0357, 0.0149], ["C", "2i", 0.3289, 0.7947, 0.9212], ["C", "2i", 0.4549, 0.871, 0.7735], ["C", "2i", 0.4713, 0.028, 0.7481], ["H", "2i", -0.0142, 0.4384, 0.2936], ["H", "2i", 0.0399, 0.5572, 0.0849], ["H", "2i", 0.0779, 0.8715, 0.6272], ["H", "2i", 0.1644, 0.2457, 0.1016], ["H", "2i", 0.2082, 0.42, 0.5034], ["H", "2i", 0.2273, 0.4938, 0.1827], ["H", "2i", 0.3193, 0.672, 0.9401], ["H", "2i", 0.3424, 0.6164, 0.5982], ["H", "2i", 0.3742, 0.6411, 0.4111], ["H", "2i", 0.3841, 0.2206, 0.8446], ["H", "2i", 0.432, 0.9036, 0.3639], ["H", "2i", 0.4552, 0.1881, 0.3229], ["O", "2i", 0.2948, 0.6837, 0.5067], ["N", "2i", 0.0104, 0.6691, 0.269], ["N", "2i", 0.1569, 0.1835, 0.5495], ["N", "2i", 0.3666, 0.1032, 0.866], ["Cl", "2i", 0.4319, 0.4457, 0.8025]], "relaxed_in": "r²SCAN+rVV10", "starting_structure": "a measured one from the Crystallography Open Database"}, "values": {"band_gap_eV": 3.24, "gap_type": "indirect", "valence_top_at": "zone-boundary point k = (0.5, 0.5, 0)", "conduction_bottom_at": "zone-boundary point k = (0, 0.5, 0)", "least_direct_gap_eV": 3.27, "least_direct_gap_at": "zone-boundary point k = (0, 0.5, 0)", "band_gap_with_spin_orbit_eV": 3.24}, "ground_state": {"method": "r²SCAN+rVV10", "program": "dft", "energy_above_hull_meV_per_atom": 171, "band_gap_eV": 2.58, "magnetic_order": "none"}, "notes_on_the_results": {"notes": ["Spin–orbit coupling doesn't change the gap in r²SCAN on this structure, and so is taken not to change HSE06's.", "The remaining notes are on the crystal's structure and ground state.", "Its volume ends 5% smaller than in the measured structure from which it began. The calculation leaves out thermal and zero-point expansion."]}, "run_times": {"this_property": ["HSE06 single point with band energies (56 atoms, 3×3×3 k-mesh, bands at 7 k-points): 30 s on 32 vCPUs (AMD EPYC).", "r²SCAN single point, 2 runs (56 atoms): 8 s (3×3×3 k-mesh) and 15 s (80 k-points) on 16 vCPUs (AMD EPYC).", "r²SCAN single point with band energies, 2 runs (56 atoms, 3×3×3 k-mesh): 15 s (bands at 85 k-points) and 15 s (bands at 45 k-points) on 16 vCPUs (AMD EPYC).", "r²SCAN+SOC single point with band energies (56 atoms, 3×3×3 k-mesh, with a search for the band edges over many further k-points): 25 s on 16 vCPUs (AMD EPYC).", "Together these used 37 vCPU-minutes.", "Of these, the runs added for a study of the band edges with spin–orbit coupling (methods run: r²SCAN, r²SCAN+SOC) used 21 vCPU-minutes.", "A calculation may also rest on runs that weren't added for it."]}}